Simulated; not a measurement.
{"formula": "SrMgB2O5", "space_group": "P2_1/c", "property": "point defect", "of": {"defect": "Li on Mg's site"}, "method": {"name": "HSE06 supercell at one k-point, with the atoms held where r²SCAN left them after a search in PBEsol, and corrected for its size", "program": "VASP 6.6.1, with our DFT code for the band gap and the permittivities, and pydefect 0.10.1 for the correction", "known_error": "Only two deep acceptors' levels were checked, which were 0.06 and 0.13 eV deeper than measured; it binds localised holes less deeply than our study in r²SCAN, by up to 2 eV in the widest gaps."}, "notes": ["Charges from +1 to −1 were calculated, in a supercell of 144 atoms whose images lie 12.4 Å apart. There, at one mean-value k-point, away from Γ, VASP relaxed nine defect structures with PBEsol, and then, with r²SCAN, the best at each charge that the defect held. A relaxation stops, often at its first step in the second functional, once it is predicted to gain under 4 meV more in the first or 8 meV in the second, and that gain is counted. One that runs out of steps may have up to 50 meV left. The size correction (after Kumagai and Oba) uses a static permittivity of 6.9 to 9.0 by axis.", "Only the nearest neighbours are listed, so longer bonds may be left out.", "The remaining notes are on the crystal's structure and ground state.", "The gap in r²SCAN is typically 20 to 30% too narrow, by our tests."], "caution": "Some of these results are doubtful; see the notes after them.", "values": {"host_band_gap_eV": 6.62, "stable_charges": [0, -1], "further_charges_may_be_stable": true, "transition_levels": [{"charges": "0/-1", "above_valence_band_eV": 0.94, "below_conduction_band_eV": 5.68}]}, "structure": {"cell": {"a": 6.466, "b": 5.333, "c": 12.036, "beta": 102.59}, "sites": [["Sr", "4e", 0.1852, 0.1097, 0.1905], ["Mg", "4e", 0.347, 0.5857, 0.3945], ["B", "4e", 0.183, 0.0904, 0.4325], ["B", "4e", 0.3558, 0.6334, 0.1172], ["O", "4e", 0.1281, 0.1817, 0.8845], ["O", "4e", 0.1514, 0.6226, 0.8699], ["O", "4e", 0.2849, 0.082, 0.5493], ["O", "4e", 0.3774, 0.6036, 0.2303], ["O", "4e", 0.3978, 0.6493, 0.5666]], "relaxed_in": "r²SCAN", "starting_structure": "a calculated one from the Materials Project"}, "ground_state": {"method": "r²SCAN", "program": "our DFT code", "energy_above_hull_meV_per_atom": 0, "magnetic_order": "none"}, "notes_on_the_results": {"notes": ["VASP then ran HSE06 on two of the defect's structures and on the perfect cell, with the atoms held. Those are the states that were stable in r²SCAN or might become so, and the hybrid hasn't tested any other charge. The valence-band top is the perfect cell's highest level, moved by r²SCAN's step from its k-point to the true top, and the gap of 6.6 eV is HSE06's by our DFT code.", "As the Fermi level rises through the gap, the defect's charge goes from 0 to −1. (0/−1) lies 0.94 eV above the valence-band top and 5.68 eV below the conduction-band bottom. No positive state was found to be stable in the gap (but no starting structure put a second hole into the first one's distortion).", "Counting from the valence-band top, the study from r²SCAN's energies, in the same gap, has (0/−1) at 1.90 eV. That study's energy at a charge of 0 isn't plain r²SCAN's, whose self-interaction tends to spread a carrier. The trapped hole's energy is taken from its orbital, as calculated in the same structure without that carrier.", "At a charge of −1, it has 5 O at 1.98 to 2.18 Å, where Mg had 5 O at 1.99 to 2.05 Å. At a charge of 0, with one unpaired electron and 64% of the atoms' spin on one O, it has 5 O at 1.96 to 2.14 Å, where Mg had 5 O at 1.99 to 2.05 Å.", "With self-interaction taken out, the study in r²SCAN traps a hole 1.90 eV from the valence-band top, at a charge of 0. Methods can differ by half an eV or more on such a carrier, even on one structure.", "HSE06 often makes so wide a gap too narrow, by a few tenths of an eV or, in the widest, by over 2 eV, so levels may lie further from one edge or both than is given, and one just inside the true gap may be missed."]}, "run_times": {"this_property": ["Our DFT code, r²SCAN single point (36 atoms, 24 k-points): 11 s on 4 vCPUs (AMD EPYC).", "Our DFT code, HSE06 single point with band energies (36 atoms, 12 k-points, bands at 2 k-points): 89 s on 16 vCPUs (AMD EPYC).", "Our DFT code, r²SCAN single point with band energies (36 atoms, 60 k-points, bands at 4 k-points): 10 s on 16 vCPUs (AMD EPYC).", "Our DFT code, r²SCAN DFPT Γ-point phonons, permittivity and Born charges with their ground state (36 atoms, 24 k-points, further k-points of its own for the field's response): 1.8 min on 16 vCPUs (AMD EPYC).", "pydefect, finite-size charge corrections, 19 runs: 2 to 5 s each on 4 vCPUs, summing to 51 s.", "Its runs, timed or not, include those on the perfect crystal, and the semilocal search for the defect's structures."]}}